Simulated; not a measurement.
{"formula": "Ba2ZrO4", "space_group": "Pbam", "property": "elastic stiffness", "method": {"name": "r²SCAN, from the stresses under strains of about 1% with the atoms relaxed, at 0 K", "program": "dft", "known_error": "In our tests of r²SCAN on semiconductors and insulators without moments, the bulk modulus was typically 6% from the measured one (167 crystals), and the shear modulus 4%, mostly too high (57)."}, "notes": ["The constants are the independent ones, in Voigt's notation, with x along a and y in the plane of a and b.", "The first three moduli are a polycrystal's, as Hill's means of Reuss's and Voigt's bounds, and they give the sound speeds and the Debye temperature. The hydrostatic bulk modulus is a single crystal's, in the limit of zero pressure. The minimum conductivity is Cahill's estimate of what vibrations alone would carry in the same solid fully disordered, at high temperature, and isn't the crystal's.", "An elastically stable crystal can still have unstable vibrations.", "The remaining notes are on the crystal's structure and ground state.", "The gap in r²SCAN is typically 20 to 30% too narrow, by our tests."], "values": {"bulk_modulus_GPa": 105, "shear_modulus_GPa": 44.2, "young_modulus_GPa": 116, "poisson_ratio": 0.32, "elastically_stable": true, "elastic_constants_GPa": {"C11": 175, "C12": 98.2, "C13": 51.5, "C22": 138, "C23": 62.3, "C33": 211, "C44": 57.1, "C55": 27.3, "C66": 50.5}, "density_g_per_cm3": 6.0, "hydrostatic_bulk_modulus_GPa": 105, "bulk_modulus_bounds_GPa": [105, 105], "shear_modulus_bounds_GPa": [40.5, 47.8], "universal_anisotropy_index": 0.91, "bulk_over_shear_modulus": 2.38, "young_moduli_along_x_y_z_GPa": [105, 77.5, 182], "linear_compressibilities_along_x_y_z_per_TPa": [2.55, 4.11, 2.91], "longitudinal_sound_speed_km_per_s": 5.22, "transverse_sound_speed_km_per_s": 2.71, "mean_sound_speed_km_per_s": 3.04, "debye_temperature_K": 352, "minimum_lattice_thermal_conductivity_W_per_m_K": 0.9}, "structure": {"cell": {"a": 6.436, "b": 10.703, "c": 3.453}, "sites": [["Ba", "4g", 0.0628, 0.3228, 0], ["Zr", "2b", 0, 0, 0.5], ["O", "4g", 0.1985, 0.0474, 0], ["O", "4h", 0.1279, 0.8227, 0.5]], "relaxed_in": "r²SCAN", "starting_structure": "a guess, made by putting other elements into a known structure and scaling its cell"}, "ground_state": {"method": "r²SCAN", "program": "dft", "energy_above_hull_meV_per_atom": 120, "magnetic_order": "none"}, "notes_on_the_results": {"notes": ["The remaining notes are on the crystal's structure and ground state.", "The crystal lies 120 meV per atom above another structure of this formula, a measured one (COD 1534861) in space group I4/mmm."]}, "run_times": {"this_property": ["r²SCAN relaxation in a fixed cell for the elastic constants, 7 runs (14 atoms, 72 k-points): from 7 s (1 step) to 17 s (5 steps) on 16 vCPUs (AMD EPYC), summing to 88 s."]}}